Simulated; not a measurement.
{"formula": "CaMg2CrN4", "space_group": "Pmn2_1", "property": "Seebeck coefficient against doping and temperature", "of": {"carriers": "holes"}, "method": {"name": "Boltzmann equation at a constant relaxation time, on HSE06's bands with spin–orbit coupling, as our own script fitted them to its levels and r²SCAN's", "program": "The DFT code and BoltzTraP2 26.3.1", "known_error": "In our only tests with gaps over 1 eV in r²SCAN, on three oxides and TiCoSb, whose gaps reach 2.2 eV, it fell short of all 14 measured coefficients, typically by a third."}, "notes": ["BoltzTraP2 interpolated the bands from 180 k-points that symmetry leaves distinct, and misses further points near the edges by about 1 meV.", "Each mass is that of one parabolic band with as many holes and the same conductivity or Seebeck coefficient.", "The values without an axis are for grains of all orientations side by side.", "While one sign of carrier conducts, the coefficient depends on how the relaxation time changes with energy, and not on its length. The second set of values has scattering in proportion to the density of states, which in doped crystals missed measurements by more, nearly always falling short, and sometimes had the wrong sign.", "Doping only moves the Fermi level in the static crystal's bands, which is crude at 10²¹ per cm³. Phonon drag and polarons are left out, and whether the crystal can be so doped or so heated isn't calculated.", "The remaining notes are on the crystal's structure and ground state.", "The gap in r²SCAN is typically 20 to 30% too narrow, by our tests."], "caution": "Some of these results are doubtful; see the notes after them.", "values": {"net_doping_per_cm3": [1e+18, 1e+19, 1e+20, 1e+21], "seebeck_coefficient_microvolt_per_K": {"300 K": [701, 503, 306, 125], "600 K": [782, 584, 386, 194], "900 K": [826, 628, 430, 234]}, "seebeck_coefficient_with_scattering_by_density_of_states_microvolt_per_K": {"300 K": [653, 455, 260, 82], "600 K": [728, 529, 332, 140], "900 K": [775, 576, 378, 184]}, "seebeck_coefficient_by_axis_microvolt_per_K": {"a": {"300 K": [716, 518, 319, 127], "600 K": [788, 590, 392, 199], "900 K": [831, 632, 434, 238]}, "b": {"300 K": [689, 491, 296, 124], "600 K": [777, 579, 381, 191], "900 K": [819, 621, 423, 227]}, "c": {"300 K": [696, 498, 302, 123], "600 K": [779, 581, 383, 192], "900 K": [828, 630, 432, 237]}}, "conductivity_over_relaxation_time_1e18_per_ohm_m_s": {"300 K": [0.01, 0.1, 1.0, 10], "600 K": [0.0092, 0.092, 0.92, 8.7], "900 K": [0.0076, 0.076, 0.75, 7.1]}, "conductivity_over_relaxation_time_by_axis_1e18_per_ohm_m_s": {"a": {"300 K": [0.012, 0.12, 1.2, 13], "600 K": [0.011, 0.11, 1.1, 11], "900 K": [0.0093, 0.093, 0.93, 8.8]}, "b": {"300 K": [0.012, 0.12, 1.2, 11], "600 K": [0.01, 0.1, 1.0, 9.3], "900 K": [0.008, 0.08, 0.8, 7.5]}, "c": {"300 K": [0.0077, 0.077, 0.77, 7.4], "600 K": [0.0066, 0.066, 0.66, 6.2], "900 K": [0.0054, 0.054, 0.53, 5.1]}}, "fermi_level_below_the_valence_band_top_eV": {"300 K": [-0.14, -0.09, -0.02, 0.06], "600 K": [-0.35, -0.23, -0.11, 0.03], "900 K": [-0.58, -0.4, -0.22, -0.03]}, "conductivity_mass_in_electron_masses": {"300 K": [2.7, 2.7, 2.7, 2.7], "600 K": [3.0, 3.0, 3.1, 3.2], "900 K": [3.7, 3.7, 3.7, 4.0]}, "seebeck_mass_in_electron_masses": {"300 K": [5.0, 5.0, 5.0, 4.8], "600 K": [4.7, 4.7, 4.7, 4.6], "900 K": [4.4, 4.4, 4.4, 4.3]}, "highest_power_factor_over_relaxation_time_1e10_W_per_m_K2_s": {"300 K": 16, "600 K": 33, "900 K": 39}, "doping_at_that_power_factor_per_cm3": {"300 K": 7e+20, "600 K": 1e+21, "900 K": 1e+21}, "seebeck_coefficient_at_that_power_factor_microvolt_per_K": {"300 K": 146, "600 K": 194, "900 K": 234}, "gap_of_these_bands_eV": 2.86}, "structure": {"cell": {"a": 7.018, "b": 5.681, "c": 5.235}, "sites": [["Ca", "2a", 0, 0.1529, 0], ["Mg", "4b", 0.2442, 0.3312, 0.4818], ["Cr", "2a", 0, 0.8096, 0.4691], ["N", "2a", 0, 0.1183, 0.5249], ["N", "2a", 0, 0.7686, 0.1426], ["N", "4b", 0.202, 0.6775, 0.5906]], "relaxed_in": "r²SCAN", "starting_structure": "a calculated one from the Alexandria database"}, "ground_state": {"method": "r²SCAN", "program": "dft", "energy_above_hull_meV_per_atom": 24, "magnetic_order": "none"}, "notes_on_the_results": {"notes": ["The bands are r²SCAN's, corrected by a fit to HSE06's own levels at 52 k-points. Near the edges the fit misses a point that is left out of it by about 7 meV, on average.", "The bands have a gap of 2.86 eV, against a gap of 1.99 eV in r²SCAN with spin–orbit coupling.", "Within 0.3 eV of their top, the valence bands have maxima at the zone-boundary point k = (0, 0.5, 0) (one valley, shared by 2 bands), at the zone-boundary point k = (0.5, 0.5, 0.5) (one valley, in one spin–orbit branch, 0.17 eV lower), at a point near k = (0, 0.5, 0.22) (2 valleys, 0.19 eV lower) and at the zone-boundary point k = (0.5, 0.5, 0) (one valley, in one spin–orbit branch, 0.24 eV lower). Here k is in the reciprocal axes of the conventional cell. Valleys with a barrier of under 15 meV between them count as one. Where the coupling parts the spins, a valley that is named for a point may lie beside it.", "The highest power factor is sought among the dopings of 10¹⁷ to 10²¹ per cm³ that give the coefficient the carriers' own sign, and leave the Fermi level within 0.5 eV of the gap. At 600 and 900 K it is still rising at one of those limits."]}, "run_times": {"this_property": ["r²SCAN+SOC single point with band energies, 6 runs (16 atoms, 48 k-points): from 9 s (bands at 6 k-points) to 31 s (bands at 72 k-points) on 16 vCPUs, summing to 2.0 min.", "Gaussian-process model of a hybrid's correction to the bands, 4 runs: 2 to 3 s each on 4 vCPUs (AMD EPYC), summing to 10 s.", "HSE06+SOC single point with band energies, 3 runs (16 atoms, 24 k-points, light settings): from 2.9 min to 6.3 min (both of those: bands at 12 k-points) on 16 vCPUs, summing to 13 min.", "BoltzTraP2, band interpolation and Boltzmann transport (16 atoms, 22 bands, 180 irreducible k-points): 9 s on 4 vCPUs (AMD EPYC).", "BoltzTraP2, band interpolation and search for valleys (16 atoms, 22 bands, 180 irreducible k-points): 4 s on 4 vCPUs (AMD EPYC).", "Together these used 4.0 vCPU-hours."]}}